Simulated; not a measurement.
{"formula": "HfTeO5", "space_group": "C2/c", "property": "band gap", "method": {"name": "HSE06, without phonons or spin–orbit coupling, but for the values that name the coupling", "program": "dft", "known_error": "In our tests on 150 semiconductors to which it gave 1 to 4 eV, HSE06 missed the measured gap by 0.3 eV on average, and was up to about 1 eV too narrow in ionic ones."}, "notes": ["The change that spin–orbit coupling makes to the gap is from HSE06 made self-consistent with it.", "Coordinates of k are in the reciprocal axes of the conventional cell."], "values": {"band_gap_eV": 3.9, "gap_type": "indirect", "valence_top_at": "Γ", "conduction_bottom_at": "zone-boundary point k = (1, 0, 0)", "least_direct_gap_eV": 4.07, "least_direct_gap_at": "Γ", "band_gap_with_spin_orbit_eV": 3.9, "least_direct_gap_with_spin_orbit_eV": 4.08}, "structure": {"cell": {"a": 8.514, "b": 6.193, "c": 7.339, "beta": 115.41}, "sites": [["Hf", "4e", 0, 0.4636, 0.25], ["Te", "4a", 0, 0, 0], ["O", "4e", 0, 0.1047, 0.25], ["O", "8f", 0.0122, 0.3045, 0.966], ["O", "8f", 0.2409, 0.023, 0.6256]], "relaxed_in": "r²SCAN", "starting_structure": "a calculated one from the Alexandria database"}, "ground_state": {"method": "r²SCAN", "program": "dft", "energy_above_hull_meV_per_atom": 0, "band_gap_eV": 2.75, "band_gap_with_spin_orbit_eV": 2.76, "magnetic_order": "none"}, "run_times": {"this_property": ["HSE06 single point with band energies, 2 runs (14 atoms): 18 s (63 k-points, bands at 5 k-points) and 18 s (30 k-points, bands at 1 k-point) on 16 vCPUs (AMD EPYC).", "HSE06+SOC single point with band energies (14 atoms, 30 k-points, bands at 1 k-point): 1.9 min on 16 vCPUs (AMD EPYC).", "Together these used 40 vCPU-minutes."]}}